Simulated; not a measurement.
{"formula": "MnSb2O6", "space_group": "P4_2/mnm", "property": "Mössbauer parameters", "of": {"nucleus": "121Sb"}, "method": {"name": "r²SCAN", "program": "dft", "known_error": "In our tests its isomer shifts missed 16 measured ones by 0.5 mm/s on average, and its quadrupole couplings missed 83 measured ones of various elements, three of them Sb's, by 10% in the median."}, "notes": ["The parameters are for atoms at rest. Velocities are for the γ ray of 37.13 keV. They are calculated without the U, on the structure and in the magnetic order that r²SCAN+U gave. The coupling is eQVzz, for the ground level's tabulated quadrupole moment Q of −543 mb (Stone, IAEA, INDC(NDS)-0833, 2021).", "The hyperfine field rests on the calculated magnetic order, leaves out its orbital and dipolar parts, and isn't given as a value. At Sb in Pd₂MnSb it was 15% too large (Phys. Rev. C 13, OSTI 7362589).", "The isomer shift is against InSb, from the density at the nucleus by a straight line that is fitted to the measured shifts of 16 sites. In our tests that line put InSb itself at +0.47 mm/s, and not at zero. How well it ranks similar crystals hasn't been tested.", "Spin–orbit coupling is left out, which can move the gradients at and beside Sb. In our tests it moved some heavy elements' by next to nothing, and Bi's in Bi₂Se₃ by over half.", "The gradients are those of the magnetic state, whose order, uneven filling of the orbitals or slight distortion can give a site a gradient or an asymmetry that the structure's symmetry forbids.", "The remaining notes are on the crystal's structure and ground state.", "In our tests on oxides of divalent Mn or Ni, the gap in r²SCAN with a U was mostly too narrow, by up to 1.8 eV.", "r²SCAN+U can choose the wrong magnetic order, or give one to a crystal that really has none."], "caution": "The crystal's structure or ground state is in some doubt; see the notes after the results.", "structure": {"cell": {"a": 4.732, "c": 9.423}, "sites": [["Mn", "2a", 0, 0, 0], ["Sb", "4e", 0, 0, 0.3323], ["O", "4f", 0.3151, 0.3151, 0], ["O", "8j", 0.2979, 0.2979, 0.3228]], "relaxed_in": "r²SCAN+U (U = 1.7 eV on Mn)", "starting_structure": "a calculated one from the Alexandria database"}, "values": {"sites": {"Sb": {"isomer_shift_mm_per_s": 7.72, "quadrupole_coupling_mm_per_s": 1.63, "Vzz_1e21_V_per_m2": -3.72, "asymmetry": 0.24, "Vzz_axis": "along c", "contact_hyperfine_field_T": null}}}, "ground_state": {"method": "r²SCAN+U", "program": "dft", "energy_above_hull_meV_per_atom": 9, "magnetic_order": "antiferromagnetic"}, "notes_on_the_results": {"notes": ["At Sb the calculation gives a contact hyperfine field of size 7.6 T.", "By Löwdin's projections, Sb's valence shell holds 1.01 s and 1.74 p electrons, of which the p orbital along the axis of Vzz holds 0.58 electrons, and the two across it 0.58 each on average. These counts move charge from anions to cations, so they compare only between sites with like neighbours, and to about 0.03 electron. In our tests an imbalance of under 0.2 electron followed the gradient poorly. In a few test crystals an s electron was worth about −19 mm/s of shift, and a p electron +1.", "The remaining notes are on the crystal's structure and ground state.", "The crystal lies 9 meV per atom above another structure of this formula, a measured one (COD 1530956) in space group P321.", "The electrons with a U may settle in several states, and this is the lowest that a search found in this cell.", "The ground state's band edges weren't searched for again with spin–orbit coupling, so its gap with that may be too wide."]}, "run_times": {"this_property": ["r²SCAN single point (36 atoms, 24 k-points, spin-polarised): 3.4 min on 4 vCPUs (Intel Xeon).", "r²SCAN single point, 2 runs (36 atoms, 224 k-points, spin-polarised): 2.4 to 4.3 min each on 16 vCPUs.", "r²SCAN single point with electric field gradients, 2 runs (36 atoms, spin-polarised): 2.3 min (108 k-points) and 3.8 min (224 k-points) on 16 vCPUs (Intel Xeon).", "Together these used 3.6 vCPU-hours."]}}